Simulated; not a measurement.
{"material": "amorphous ZrSiO₄", "defect": "H in place of O", "method": "These results are calculated by density functional theory, in the hybrid HSE06 unless a key names another functional. The film is modelled by 6 periodic cells, with no surface, which were chosen from 8 for a low energy, a wide gap and few dangling bonds. First the learned potential PET-MAD-S 1.6 quenched them from the melt at about 70 K/ps, with springs to keep hot anions from pairing. r²SCAN then aged each by keeping whichever of over 100 local disturbances lowered it, and r²SCAN+rVV10 relaxed it to zero stress. Plain r²SCAN then relaxed its atoms once more. Each site is a random O atom of a cell. The film only relaxes about the defect, and isn't melted or annealed with it, so an impurity that was there during growth may be bonded otherwise. Our plane-wave PAW DFT code relaxed each charge at fixed volume and spin, first in r²SCAN (500 eV) from distorted starts and from the neighbouring charges' structures, and then in HSE06 (450 eV) from the best of those, at Γ. Spin–orbit coupling and zero-point motion are left out. Charged cells have Kumagai and Oba's correction, and vertical levels that of Gake et al., both in our own code, with the film's dielectric constants from perturbation theory in r²SCAN, at Γ in one to three of its cells.", "known_error": "In our tests, mostly on vacancies, H and main-group guests in oxides and nitrides, a site's thermodynamic level in HSE06 moved by 0.05 eV in VASP at the same structures (root mean square), by 0.2 in a cell four times as large, and by 0.2 with 60% more starts, which moved a mean of six sites by 0.1. Most hardly moved, and a few by 1 eV or more. Those starts moved HSE06's vertical levels by 0.4 eV, and formation energies in both HSE06 and r²SCAN by 0.2, apart from two sites in Si₃N₄. Where we compared them, HSE06's gaps of such cells lay from about 1.5 eV under measured ones (SiO₂ and AlN) to about 1 over (Nb₂O₅), so whether a level near an edge is in a real film's gap isn't settled.", "check_against_measurements": "In HSE06, eleven vertical levels in amorphous oxides were 0.9 eV from measured absorption, photoemission and detrapping energies (root mean square), which misses our bar of 0.6, though an absorption also has the attraction that these leave out. The error in a change was 1.2 eV, against 2.1 for predicting none. HSE06's thermodynamic levels in two silicate glasses failed against redox potentials in melts: under 80% of pairs were in order, and changes were worse than predicting none. A melt compensates each charge and these cells don't, and the errors follow the defect's charge, by about 1 eV for each unit.", "definitions": "A level is the Fermi level at which two relaxed charges are equal in energy, whatever barrier lies between them. A vertical level keeps the atoms of its first charge, and has no attraction between electron and hole. Each method's edges are its own highest filled and lowest empty levels of the same cell with nothing added. They can be tail states, and they and the film's own traps can lie on the miscoordinated atoms that a fast quench leaves. U is the level at which a charge gains an electron less that at which it loses one. It is given only at sites where every carrier is on or beside the defect, so its mean needn't be the difference of the mean levels. A carrier counts as spread if under about half of it lies in a sphere of 15 atoms' volume. So small a cell can't hold a shallow, hydrogen-like state. A state with no unpaired electron is spin-restricted. Each method has its own state of each charge, which is the lowest that it found, except that one with a spread carrier has to be 0.7 eV lower to count, and one with a carrier trapped elsewhere 0.5 eV. Charges that weren't tried can be lower, as the film itself can trap further carriers. A bond is any contact within 0.45 Å of the covalent radii's sum that no third atom bridges at over 80°. Formation energies have the Fermi level at the method's own valence edge, and exchange atoms with H₂ molecules and O₂ molecules. They leave out what the glass itself gained, where undoing the defect shows a gain. An atom's spin or share is that in its Voronoi cell.", "charges_tried": ["+1", "0", "−1"], "site": "3 of 6", "place_angstrom": [8.02, 4.83, 6.69], "bonds_of_the_O_that_was_there_in_r2scan": "Si at 1.61, Zr at 1.92 Å", "the_host_cells_atoms_by_number_of_bonds_in_r2scan": {"O": {"2": 35, "3": 36, "4": 1}, "Si": {"4": 18}, "Zr": {"5": 2, "6": 12, "7": 4}}, "structure_before_relaxing_made_from_the_r2scan_host": {"lattice_angstrom": [[10.848, -0.002, -0.094], [0.002, 11.508, -0.171], [-0.094, -0.176, 11.243]], "positions_angstrom": {"O1": [0.78, 3.13, 5.16], "O2": [3.99, 6.51, 6.01], "O3": [7.89, 0.67, 5.81], "O4": [2.69, 11.34, 8.39], "O5": [3.62, 6.67, 0.74], "O6": [9.21, 7.22, 9.17], "O7": [5.0, 9.96, 8.96], "O8": [8.06, 8.43, 2.76], "O9": [6.27, 6.5, 0.48], "O10": [8.39, 2.78, 8.98], "O11": [2.01, 3.77, 9.98], "O12": [9.93, 1.72, 6.6], "O13": [1.41, 6.09, 8.55], "O14": [4.26, 0.64, 5.85], "O15": [6.31, 8.15, 7.55], "O16": [3.59, 4.4, 3.79], "O17": [5.92, 10.49, 6.37], "O18": [2.33, 8.51, 7.72], "O19": [8.98, 3.4, 0.19], "O20": [10.34, 4.21, 2.33], "O21": [10.35, 4.62, 9.74], "O22": [9.97, 0.84, 4.06], "O23": [1.38, 7.99, 1.55], "O24": [10.65, 4.18, 7.25], "O25": [-0.04, 9.41, 8.21], "O26": [10.43, 7.43, 3.07], "O27": [1.72, 0.41, 10.93], "O28": [10.73, 1.99, 9.95], "O29": [5.35, 2.07, 4.16], "O30": [4.7, 7.31, 9.29], "O31": [9.02, 5.8, 1.0], "O32": [6.46, 0.85, 8.43], "O33": [1.26, 10.71, 3.89], "O34": [2.81, 1.86, 3.83], "O35": [6.04, 3.16, 10.44], "O36": [8.55, 5.71, 4.28], "O37": [10.49, 9.04, 5.04], "O38": [7.59, 8.79, 5.36], "O39": [4.85, 2.76, 1.59], "O40": [5.09, 6.25, 2.82], "O41": [9.86, 6.91, 6.44], "O42": [4.05, 2.05, 8.38], "O43": [5.1, 8.67, 1.5], "O44": [7.59, 5.12, 9.41], "O45": [1.25, 6.22, -0.11], "O46": [9.02, -0.09, 9.77], "O47": [3.81, 4.74, 8.21], "O48": [2.45, 8.43, 10.49], "O49": [1.62, 5.68, 3.09], "O50": [8.16, 10.02, 7.68], "O51": [7.44, 3.96, 2.23], "O52": [3.29, 8.52, 3.32], "O53": [0.8, 0.64, 2.0], "O54": [7.84, 10.41, 0.95], "O55": [4.06, 1.56, -0.35], "O56": [8.59, 3.05, 4.76], "O57": [6.32, 4.44, 4.81], "O58": [9.15, 1.08, 1.29], "O59": [1.45, 2.14, 7.64], "O60": [3.57, 10.86, 1.86], "O61": [10.12, 10.1, 2.32], "O62": [6.59, 1.1, 0.5], "O63": [7.26, 12.07, 2.9], "O64": [7.05, 8.5, 10.0], "O65": [6.07, 3.52, 7.81], "O66": [5.33, 10.14, 3.67], "O67": [1.95, 2.95, 1.56], "O68": [1.73, 7.52, 5.07], "O69": [9.23, 8.39, 0.35], "O70": [3.9, 3.2, 6.08], "O71": [0.03, 9.95, 10.64], "Si72": [4.3, 9.6, 2.57], "Si73": [7.0, 9.33, 6.71], "Si74": [9.64, 3.15, 10.04], "Si75": [2.3, 7.48, 0.33], "Si76": [6.91, 3.65, 9.17], "Si77": [5.07, 7.05, 1.38], "Si78": [0.38, 2.84, 6.69], "Si79": [5.72, 8.52, 9.04], "Si80": [8.79, 9.31, 1.65], "Si81": [0.07, 11.42, 3.08], "Si82": [4.45, 3.42, 7.59], "Si83": [8.87, 4.24, 1.58], "Si84": [7.67, 0.48, 1.53], "Si85": [1.13, 5.06, 9.76], "Si86": [9.09, 1.59, 5.17], "Si87": [3.94, 2.0, 4.99], "Si88": [7.89, 4.5, 5.12], "Si89": [5.47, 2.21, 0.18], "Zr90": [10.52, 0.35, 11.28], "Zr91": [8.9, 7.65, 4.44], "Zr92": [1.15, 8.77, 3.56], "Zr93": [3.38, 6.45, 4.18], "Zr94": [7.85, 6.7, 10.78], "Zr95": [2.25, 1.83, 9.44], "Zr96": [9.21, 9.27, 9.5], "Zr97": [0.13, 6.18, 1.83], "Zr98": [3.42, 6.66, 7.9], "Zr99": [1.64, 3.61, 3.38], "Zr100": [9.36, 5.58, 7.84], "Zr101": [8.28, 0.62, 8.04], "Zr102": [1.72, 9.8, 9.26], "Zr103": [4.66, 0.03, 7.9], "Zr104": [5.54, 4.06, 3.07], "Zr105": [2.9, 1.21, 1.49], "Zr106": [0.54, 8.17, 6.65], "Zr107": [6.13, 11.68, 4.51], "H108": [8.02, 4.83, 6.69]}}, "gap_in_hse06_ev": 5.61, "gap_in_r2scan_ev": 4.39, "levels": [{"charges": "+1/0", "above_valence_edge_in_hse06_ev": 4.52, "below_conduction_edge_in_hse06_ev": 1.09, "above_valence_edge_in_r2scan_ev": 3.73, "notes_on_hse06": ["Here the spin changes on the atoms beside the H, and hardly on the H itself."]}, {"charges": "0/−1", "above_valence_edge_in_hse06_ev": 4.56, "below_conduction_edge_in_hse06_ev": 1.05, "above_valence_edge_in_r2scan_ev": 4.05, "notes_on_hse06": ["Here a carrier lies mainly on the film's atoms beyond the defect's first neighbours at charge −1, in a trap that the film has anyway or that the defect made."]}], "vertical_levels": [{"from_charge": "0", "to_charge": "+1", "above_valence_edge_in_hse06_ev": 2.42, "below_conduction_edge_in_hse06_ev": 3.19}, {"from_charge": "0", "to_charge": "−1", "above_valence_edge_in_hse06_ev": 5.49, "below_conduction_edge_in_hse06_ev": 0.12}], "states_in_hse06": [{"charge": "+1", "unpaired_electrons": 0, "lowest_of_the_charges_tried_at_fermi_levels": "below 4.52 eV", "formation_energy_in_hse06_ev": 0.81, "formation_energy_in_r2scan_ev": 1.79, "correction_included_in_hse06_ev": 0.11, "bonds_of_the_added_H": "Si at 1.53, Zr at 2.04 Å", "unpaired_electrons_tried_in_either_method": [0], "starts": {"HSE06": 1, "r²SCAN": 9}, "largest_force_ev_per_angstrom": 0.031, "relaxed_positions_of_atoms_that_moved_over_0.15_angstrom": {"O24": [10.38, 4.14, 7.18], "O36": [8.67, 5.72, 4.4], "O39": [4.96, 3.04, 1.57], "O51": [7.5, 4.09, 2.34], "O54": [7.62, 10.42, 1.07], "O55": [4.01, 1.67, -0.24], "O59": [1.4, 2.28, 7.73], "O69": [9.12, 8.52, 0.28]}}, {"charge": "0", "unpaired_electrons": 1, "carriers": "on or beside the defect", "lowest_of_the_charges_tried_at_fermi_levels": "above 4.52 eV and below 4.56 eV", "formation_energy_in_hse06_ev": 5.32, "formation_energy_in_r2scan_ev": 5.52, "bonds_of_the_added_H": "Si at 1.50, Zr at 2.42 Å", "atoms_with_most_spin": [{"atom": "Zr100", "spin": 0.43, "from_the_added_atom_angstrom": 2.4, "bonds": "O at 1.96, O at 2.00, O at 2.04, O at 2.24, O at 2.40, H at 2.42 Å"}, {"atom": "Zr106", "spin": 0.26, "from_the_added_atom_angstrom": 4.7, "bonds": "O at 1.99, O at 2.02, O at 2.05, O at 2.07, O at 2.12 Å"}], "unpaired_electrons_tried_in_either_method": [1], "starts": {"HSE06": 2, "r²SCAN": 15}, "largest_force_ev_per_angstrom": 0.01, "relaxed_positions_of_atoms_that_moved_over_0.15_angstrom": {"O1": [0.87, 2.96, 5.15], "O6": [9.41, 7.17, 9.24], "O7": [5.05, 9.86, 8.81], "O8": [8.02, 8.34, 2.64], "O11": [2.05, 3.6, 10.17], "O13": [1.35, 5.86, 8.69], "O15": [6.38, 8.12, 7.32], "O24": [10.61, 4.16, 7.04], "O28": [10.61, 1.9, 9.95], "O30": [4.74, 7.23, 9.08], "O36": [8.7, 5.76, 4.38], "O37": [10.43, 9.13, 4.84], "O38": [7.6, 9.04, 5.15], "O39": [4.97, 3.09, 1.6], "O41": [9.65, 7.23, 6.39], "O45": [1.31, 6.07, 0.01], "O48": [2.4, 8.25, 10.39], "O51": [7.5, 4.08, 2.33], "O54": [7.6, 10.42, 1.03], "O55": [3.98, 1.65, -0.18], "O57": [6.46, 4.55, 4.95], "O61": [9.99, 10.13, 2.22], "O62": [6.46, 1.16, 0.59], "O64": [7.1, 8.38, 9.77], "O66": [5.25, 10.28, 3.59], "O69": [9.1, 8.52, 0.24], "Si79": [5.78, 8.43, 8.82], "Si80": [8.65, 9.33, 1.58], "Si85": [1.16, 4.86, 9.95], "Si88": [8.03, 4.56, 5.21], "Si89": [5.41, 2.33, 0.26], "Zr100": [10.11, 5.89, 7.8], "Zr104": [5.62, 4.14, 3.2], "Zr105": [2.73, 1.14, 1.5], "Zr106": [0.48, 8.36, 6.53], "H108": [8.25, 4.84, 6.67]}}, {"charge": "−1", "unpaired_electrons": 0, "carriers": "some trapped elsewhere in the film", "lowest_of_the_charges_tried_at_fermi_levels": "above 4.56 eV", "formation_energy_in_hse06_ev": 9.88, "formation_energy_in_r2scan_ev": 9.57, "correction_included_in_hse06_ev": 0.25, "bonds_of_the_added_H": "Si at 1.49 Å", "trapped_pairs": [{"what": "a pair of electrons", "mainly_on": [{"atom": "Zr100", "share": 0.34, "from_the_added_atom_angstrom": 2.5, "bonds": "O at 1.98, O at 2.01, O at 2.07, O at 2.25, O at 2.51 Å"}, {"atom": "Zr106", "share": 0.3, "from_the_added_atom_angstrom": 4.7, "bonds": "O at 2.07, O at 2.07, O at 2.07, O at 2.09, O at 2.12 Å"}]}], "other_minima": [{"uncorrected_energy_over_this_in_hse06_ev": 0.53, "unpaired_electrons": 0, "carriers": "on or beside the defect"}, {"uncorrected_energy_over_this_in_hse06_ev": 0.62, "unpaired_electrons": 2}], "unpaired_electrons_tried_in_either_method": [0, 2], "starts": {"HSE06": 3, "r²SCAN": 27}, "largest_force_ev_per_angstrom": 0.026, "relaxed_positions_of_atoms_that_moved_over_0.15_angstrom": {"O1": [0.89, 2.93, 5.15], "O6": [9.45, 7.16, 9.27], "O7": [5.07, 9.86, 8.82], "O11": [2.05, 3.57, 10.23], "O13": [1.41, 5.85, 8.8], "O15": [6.38, 8.12, 7.29], "O24": [10.67, 4.23, 7.0], "O25": [-0.01, 9.56, 8.16], "O28": [10.58, 1.89, 9.94], "O30": [4.7, 7.24, 9.03], "O33": [1.2, 10.76, 3.75], "O36": [8.76, 5.76, 4.41], "O37": [10.42, 9.12, 4.8], "O38": [7.58, 9.12, 5.11], "O39": [4.98, 3.15, 1.59], "O41": [9.55, 7.36, 6.44], "O44": [7.46, 5.1, 9.5], "O45": [1.31, 6.03, 0.07], "O46": [8.92, -0.21, 9.79], "O48": [2.37, 8.24, 10.42], "O51": [7.51, 4.08, 2.33], "O53": [0.65, 0.67, 1.94], "O54": [7.57, 10.42, 1.04], "O55": [3.97, 1.64, -0.16], "O57": [6.49, 4.58, 4.94], "O58": [9.04, 1.01, 1.2], "O60": [3.43, 10.79, 1.76], "O61": [9.97, 10.15, 2.21], "O62": [6.43, 1.16, 0.64], "O64": [7.09, 8.35, 9.74], "O66": [5.22, 10.32, 3.58], "O69": [9.07, 8.53, 0.24], "Si73": [7.06, 9.38, 6.57], "Si79": [5.76, 8.41, 8.79], "Si80": [8.63, 9.32, 1.59], "Si85": [1.17, 4.84, 10.01], "Si88": [8.06, 4.58, 5.23], "Si89": [5.39, 2.34, 0.28], "Zr98": [3.22, 6.58, 7.89], "Zr99": [1.78, 3.61, 3.47], "Zr100": [10.23, 6.0, 7.75], "Zr104": [5.63, 4.16, 3.21], "Zr105": [2.7, 1.13, 1.51], "Zr106": [0.53, 8.37, 6.56], "H108": [8.26, 4.81, 6.69]}}]}